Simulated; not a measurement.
{"series": "Core levels of the products of the adsorption of TiCl4 on bare silicides and aluminides", "what_changes": "the compound", "about": "These values are gathered from the members' own records, and the series may have further members that aren't given here. A pair of members is compared in the methods that have both. The methods disagree on it if two put it in opposite orders, each by more than any stated margin, and it's otherwise too close to tell if one is within that margin. Signs are counted likewise. A percentage is null where the mean size is within the margin. Agreement between methods doesn't show that they're right.", "quantities": [{"quantity": "Ti 2p3/2 binding energy from the Fermi level, in eV", "methods_and_checks": ["Plane-wave PAW DFT in VASP 6.6.1, as the difference of total energies with and without a core hole, corrected on a surface for the hole's periodic images. Each functional takes the same structure, which r²SCAN+rVV10 in our DFT code relaxed, mostly from a learned potential's proposal. Each element's binding energies are tied to one measured line, so the functionals' agreement on their size shows little, and it's their changes between members that test them. The runs have a frozen core, and on our test molecules r²SCAN's 2p shifts of Al, Si, P and S were on average 6 to 7% larger than all-electron PySCF's, by up to 0.6 eV, and some metals' were off by as large a share or more. A small shift whose initial- and final-state parts nearly cancel can be off by a larger one. A member with unlike atoms of an element gives the sort that its note names. Unless the quantity names an element, that atom can be of another element from one member to the next, as the one that binds comes first. Outside metals each face has its own zero, its vacuum level, so a change of binding energy between faces includes that of their potentials, and spectra wouldn't show it as it stands. Members can differ in their site and coverage, and their own records have the known errors."], "members": [{"member": "bare C54-TiSi₂(001)", "note": "2p3/2 of Ti in Cl3Ti, bonded to 3 Cl, and to 2 Si and 2 Ti of the surface; its own record has a doubt; its sort is unchecked against measurements. The runs have no spin, and for such a Ti cases with and without spin compare poorly.", "RPBE": 454.39, "PBEsol": 454.36}, {"member": "bare CoSi₂(111), ending in a Si–Co–Si trilayer", "note": "2p3/2 of Ti in Cl3Ti, bonded to 3 Cl, and to 4 Si and 3 Co of the surface; its own record has a doubt; its sort is unchecked against measurements. The runs have no spin, and for such a Ti cases with and without spin compare poorly.", "RPBE": 454.75, "PBEsol": 454.74}, {"member": "bare NiSi(010), in the setting Pnma, whose b is the shortest axis", "note": "2p3/2 of Ti in Cl3Ti, bonded to 3 Cl, and to 3 Si and 4 Ni of the surface; its own record has a doubt; its sort is unchecked against measurements. The runs have no spin, and for such a Ti cases with and without spin compare poorly.", "RPBE": 454.5, "PBEsol": 454.5}, {"member": "bare RuAl(110)", "note": "2p3/2 of Ti in Cl3Ti, bonded to 3 Cl, and to Ru and 2 Al of the surface; its own record has a doubt; its sort is unchecked against measurements. The runs have no spin, and for such a Ti cases with and without spin compare poorly.", "RPBE": 454.64, "PBEsol": 454.6}]}, {"quantity": "shift from free TiCl4's Ti bonded to 4 Cl, in eV", "methods_and_checks": ["Plane-wave PAW DFT in VASP 6.6.1, as the difference of total energies with and without a core hole, corrected on a surface for the hole's periodic images. Each functional takes the same structure, which r²SCAN+rVV10 in our DFT code relaxed, mostly from a learned potential's proposal. Each element's binding energies are tied to one measured line, so the functionals' agreement on their size shows little, and it's their changes between members that test them. The runs have a frozen core, and on our test molecules r²SCAN's 2p shifts of Al, Si, P and S were on average 6 to 7% larger than all-electron PySCF's, by up to 0.6 eV, and some metals' were off by as large a share or more. A small shift whose initial- and final-state parts nearly cancel can be off by a larger one. A member with unlike atoms of an element gives the sort that its note names. Unless the quantity names an element, that atom can be of another element from one member to the next, as the one that binds comes first. Outside metals each face has its own zero, its vacuum level, so a change of binding energy between faces includes that of their potentials, and spectra wouldn't show it as it stands. Members can differ in their site and coverage, and their own records have the known errors."], "members": [{"member": "bare C54-TiSi₂(001)", "note": "2p3/2 of Ti in Cl3Ti, bonded to 3 Cl, and to 2 Si and 2 Ti of the surface; counted from free TiCl4's Ti bonded to 4 Cl; its own record has a doubt; its sort is unchecked against measurements. The runs have no spin, and for such a Ti cases with and without spin compare poorly.", "RPBE": -6.54, "PBEsol": -6.34}, {"member": "bare CoSi₂(111), ending in a Si–Co–Si trilayer", "note": "2p3/2 of Ti in Cl3Ti, bonded to 3 Cl, and to 4 Si and 3 Co of the surface; counted from free TiCl4's Ti bonded to 4 Cl; its own record has a doubt; its sort is unchecked against measurements. The runs have no spin, and for such a Ti cases with and without spin compare poorly.", "RPBE": -4.79, "PBEsol": -4.61}, {"member": "bare NiSi(010), in the setting Pnma, whose b is the shortest axis", "note": "2p3/2 of Ti in Cl3Ti, bonded to 3 Cl, and to 3 Si and 4 Ni of the surface; counted from free TiCl4's Ti bonded to 4 Cl; its own record has a doubt; its sort is unchecked against measurements. The runs have no spin, and for such a Ti cases with and without spin compare poorly.", "RPBE": -5.56, "PBEsol": -5.32}, {"member": "bare RuAl(110)", "note": "2p3/2 of Ti in Cl3Ti, bonded to 3 Cl, and to Ru and 2 Al of the surface; counted from free TiCl4's Ti bonded to 4 Cl; its own record has a doubt; its sort is unchecked against measurements. The runs have no spin, and for such a Ti cases with and without spin compare poorly.", "RPBE": -5.38, "PBEsol": -5.15}]}, {"quantity": "Cl 2p3/2 binding energy from the Fermi level, in eV", "methods_and_checks": ["Plane-wave PAW DFT in VASP 6.6.1, as the difference of total energies with and without a core hole, corrected on a surface for the hole's periodic images. Each functional takes the same structure, which r²SCAN+rVV10 in our DFT code relaxed, mostly from a learned potential's proposal. Each element's binding energies are tied to one measured line, so the functionals' agreement on their size shows little, and it's their changes between members that test them. The runs have a frozen core, and on our test molecules r²SCAN's 2p shifts of Al, Si, P and S were on average 6 to 7% larger than all-electron PySCF's, by up to 0.6 eV, and some metals' were off by as large a share or more. A small shift whose initial- and final-state parts nearly cancel can be off by a larger one. A member with unlike atoms of an element gives the sort that its note names. Unless the quantity names an element, that atom can be of another element from one member to the next, as the one that binds comes first. Outside metals each face has its own zero, its vacuum level, so a change of binding energy between faces includes that of their potentials, and spectra wouldn't show it as it stands. Members can differ in their site and coverage, and their own records have the known errors."], "members": [{"member": "bare C54-TiSi₂(001)", "note": "2p3/2 of Cl in Cl3Ti, bonded to Ti, and to Ti of the surface; its sort is unchecked against measurements", "r²SCAN": 199.29, "RPBE": 199.26, "PBEsol": 199.3}, {"member": "bare CoSi₂(111), ending in a Si–Co–Si trilayer", "note": "2p3/2 of Cl, bonded to Si and Co of the surface; its sort is unchecked against measurements", "r²SCAN": 198.92, "RPBE": 198.93, "PBEsol": 198.98}, {"member": "bare NiSi(010), in the setting Pnma, whose b is the shortest axis", "note": "2p3/2 of Cl, bonded to Si of the surface; its sort is unchecked against measurements", "r²SCAN": 198.4, "RPBE": 198.41, "PBEsol": 198.44}, {"member": "bare RuAl(110)", "note": "2p3/2 of Cl, bonded to Al and 2 Ru of the surface; its sort is unchecked against measurements", "r²SCAN": 198.84, "RPBE": 198.89, "PBEsol": 198.95}], "agreement": {"margin": 0.1, "all methods": {"on_each_member's_sign": {"agree": 4, "disagree": 0}, "on_each_pair's_order": {"agree": 5, "disagree": 0, "too_close_to_tell": 1}}, "RPBE against r²SCAN": {"on_each_member's_sign": {"agree": 4, "disagree": 0}, "on_each_pair's_order": {"agree": 5, "disagree": 0, "too_close_to_tell": 1}, "mean_difference": 0.01, "mean_absolute_difference_as_percent_of_the_mean_size": 0.0, "mean_absolute_difference_in_changes_between_members_as_percent_of_their_mean_size": 8.7}, "PBEsol against r²SCAN": {"on_each_member's_sign": {"agree": 4, "disagree": 0}, "on_each_pair's_order": {"agree": 5, "disagree": 0, "too_close_to_tell": 1}, "mean_difference": 0.055, "mean_absolute_difference_as_percent_of_the_mean_size": 0.0, "mean_absolute_difference_in_changes_between_members_as_percent_of_their_mean_size": 11.6}}}, {"quantity": "shift from free TiCl4's Cl bonded to Ti, in eV", "methods_and_checks": ["Plane-wave PAW DFT in VASP 6.6.1, as the difference of total energies with and without a core hole, corrected on a surface for the hole's periodic images. Each functional takes the same structure, which r²SCAN+rVV10 in our DFT code relaxed, mostly from a learned potential's proposal. Each element's binding energies are tied to one measured line, so the functionals' agreement on their size shows little, and it's their changes between members that test them. The runs have a frozen core, and on our test molecules r²SCAN's 2p shifts of Al, Si, P and S were on average 6 to 7% larger than all-electron PySCF's, by up to 0.6 eV, and some metals' were off by as large a share or more. A small shift whose initial- and final-state parts nearly cancel can be off by a larger one. A member with unlike atoms of an element gives the sort that its note names. Unless the quantity names an element, that atom can be of another element from one member to the next, as the one that binds comes first. Outside metals each face has its own zero, its vacuum level, so a change of binding energy between faces includes that of their potentials, and spectra wouldn't show it as it stands. Members can differ in their site and coverage, and their own records have the known errors."], "members": [{"member": "bare C54-TiSi₂(001)", "note": "2p3/2 of Cl in Cl3Ti, bonded to Ti, and to Ti of the surface; counted from free TiCl4's Cl bonded to Ti; its sort is unchecked against measurements", "r²SCAN": -2.98, "RPBE": -2.99, "PBEsol": -2.89}, {"member": "bare CoSi₂(111), ending in a Si–Co–Si trilayer", "note": "2p3/2 of Cl, bonded to Si and Co of the surface; counted from free TiCl4's Cl bonded to Ti; its sort is unchecked against measurements", "r²SCAN": -1.82, "RPBE": -1.92, "PBEsol": -1.85}, {"member": "bare NiSi(010), in the setting Pnma, whose b is the shortest axis", "note": "2p3/2 of Cl, bonded to Si of the surface; counted from free TiCl4's Cl bonded to Ti; its sort is unchecked against measurements", "r²SCAN": -2.91, "RPBE": -2.97, "PBEsol": -2.86}, {"member": "bare RuAl(110)", "note": "2p3/2 of Cl, bonded to Al and 2 Ru of the surface; counted from free TiCl4's Cl bonded to Ti; its sort is unchecked against measurements", "r²SCAN": -2.44, "RPBE": -2.44, "PBEsol": -2.28}], "agreement": {"margin": 0.1, "all methods": {"on_each_member's_sign": {"agree": 4, "disagree": 0}, "on_each_pair's_order": {"agree": 5, "disagree": 0, "too_close_to_tell": 1}}, "RPBE against r²SCAN": {"on_each_member's_sign": {"agree": 4, "disagree": 0}, "on_each_pair's_order": {"agree": 5, "disagree": 0, "too_close_to_tell": 1}, "mean_difference": -0.0425, "mean_absolute_difference_as_percent_of_the_mean_size": 1.7, "mean_absolute_difference_in_changes_between_members_as_percent_of_their_mean_size": 8.9}, "PBEsol against r²SCAN": {"on_each_member's_sign": {"agree": 4, "disagree": 0}, "on_each_pair's_order": {"agree": 5, "disagree": 0, "too_close_to_tell": 1}, "mean_difference": 0.0675, "mean_absolute_difference_as_percent_of_the_mean_size": 3.3, "mean_absolute_difference_in_changes_between_members_as_percent_of_their_mean_size": 15.4}}}, {"quantity": "shift from the substrate's own line, of a surface atom that the species has changed, in eV", "methods_and_checks": ["Plane-wave PAW DFT in VASP 6.6.1, as the difference of total energies with and without a core hole, corrected on a surface for the hole's periodic images. Each functional takes the same structure, which r²SCAN+rVV10 in our DFT code relaxed, mostly from a learned potential's proposal. Each element's binding energies are tied to one measured line, so the functionals' agreement on their size shows little, and it's their changes between members that test them. The runs have a frozen core, and on our test molecules r²SCAN's 2p shifts of Al, Si, P and S were on average 6 to 7% larger than all-electron PySCF's, by up to 0.6 eV, and some metals' were off by as large a share or more. A small shift whose initial- and final-state parts nearly cancel can be off by a larger one. A member with unlike atoms of an element gives the sort that its note names. Unless the quantity names an element, that atom can be of another element from one member to the next, as the one that binds comes first. Outside metals each face has its own zero, its vacuum level, so a change of binding energy between faces includes that of their potentials, and spectra wouldn't show it as it stands. Members can differ in their site and coverage, and their own records have the known errors."], "members": [{"member": "bare C54-TiSi₂(001)", "note": "2p3/2 of surface Ti bonded to 8 Si, and to Cl of the species; its sort is unchecked against measurements", "r²SCAN": 0.72, "RPBE": 0.66, "PBEsol": 0.66}, {"member": "bare CoSi₂(111), ending in a Si–Co–Si trilayer", "note": "2p3/2 of surface Co bonded to 7 Si, and to Cl and Ti of the species; its sort is unchecked against measurements", "r²SCAN": -0.09, "RPBE": -0.12, "PBEsol": -0.1}, {"member": "bare NiSi(010), in the setting Pnma, whose b is the shortest axis", "note": "2p3/2 of surface Ni bonded to 5 Si, and to Cl and Ti of the species; its sort is unchecked against measurements", "r²SCAN": -0.97, "RPBE": -0.92, "PBEsol": -0.9}, {"member": "bare RuAl(110)", "note": "3d5/2 of surface Ru bonded to 6 Al and 4 Ru, and to Ti of the species; its sort is unchecked against measurements", "r²SCAN": 0.46, "RPBE": 0.45, "PBEsol": 0.43}], "agreement": {"margin": 0.1, "all methods": {"on_each_member's_sign": {"agree": 3, "disagree": 0, "too_close_to_tell": 1}, "on_each_pair's_order": {"agree": 6, "disagree": 0}}, "RPBE against r²SCAN": {"on_each_member's_sign": {"agree": 3, "disagree": 0, "too_close_to_tell": 1}, "on_each_pair's_order": {"agree": 6, "disagree": 0}, "mean_difference": -0.0125, "mean_absolute_difference_as_percent_of_the_mean_size": 6.7, "mean_absolute_difference_in_changes_between_members_as_percent_of_their_mean_size": 6.2}, "PBEsol against r²SCAN": {"on_each_member's_sign": {"agree": 3, "disagree": 0, "too_close_to_tell": 1}, "on_each_pair's_order": {"agree": 6, "disagree": 0}, "mean_difference": -0.0075, "mean_absolute_difference_as_percent_of_the_mean_size": 7.6, "mean_absolute_difference_in_changes_between_members_as_percent_of_their_mean_size": 7.3}}}]}